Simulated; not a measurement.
{"formula": "SrInF5", "space_group": "C2/c", "property": "band gap under pressure", "method": {"name": "r²SCAN, from cells of slightly less and more volume with the shape and atoms relaxed, at 0 K", "program": "dft", "known_error": "In our tests of r²SCAN on nine mostly stiff crystals without moments, the gap's dE/d ln V was on average 1.0 eV from the measured one and its dE/dP 7 meV per GPa, though a soft crystal's error per GPa can be many times that."}, "notes": ["The remaining notes are on the crystal's structure and ground state.", "The gap of a halide in r²SCAN is typically 25 to 35% too narrow, by our tests."], "values": {"gap_slope_with_pressure_meV_per_GPa": 55.7, "gap_slope_with_log_volume_eV": -5.23, "least_direct_gap_slope_with_log_volume_eV": -5.23, "hydrostatic_bulk_modulus_GPa": 93.9}, "structure": {"cell": {"a": 4.264, "b": 15.231, "c": 5.497, "beta": 92.7}, "sites": [["Sr", "4e", 0, 0.1726, 0.25], ["In", "4e", 0, 0.4244, 0.25], ["F", "4e", 0, 0.8763, 0.25], ["F", "8f", 0.0095, 0.3139, 0.0044], ["F", "8f", 0.2346, 0.4658, 0.5988]], "relaxed_in": "r²SCAN", "starting_structure": "a calculated one, made by putting other elements into a structure from the Materials Project or the Crystallography Open Database and relaxing it with the learned potential PET-OMat"}, "ground_state": {"method": "r²SCAN", "program": "dft", "energy_above_hull_meV_per_atom": 0, "band_gap_eV": 5.44, "magnetic_order": "none"}, "notes_on_the_results": {"notes": ["With 2% less and more volume (steps of 0.02 in ln V), and the shape and atoms relaxed, the pressure changes by +1.97 and −1.79 GPa, which is a bulk modulus of 93.9 GPa. Each 1% of volume changes a by 0.27%, b by 0.32% and c by 0.41%, and the angles too.", "The r²SCAN gap changes by +106 meV when squeezed and by −104 meV when stretched, so dE/d ln V is −5.23 eV and dE/dP is 55.7 meV per GPa.", "The gap stays direct, so the least direct gap has nearly the same slope."]}, "run_times": {"this_property": ["r²SCAN relaxation in a fixed cell, 7 runs (14 atoms, 216 k-points): from 8 s (1 step) to 22 s (4 steps) on 16 vCPUs, summing to 1.7 min.", "r²SCAN single point with band energies, 3 runs (14 atoms, bands at 64 k-points): from 14 s (48 k-points) to 15 s (60 k-points) on 4 vCPUs (AMD EPYC), summing to 44 s.", "Together these used 30 vCPU-minutes."]}}